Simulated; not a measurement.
{"formula": "Ba3Fe2ZrO8", "space_group": "P-3m1", "property": "lattice thermal conductivity", "of": {"temperature_K": 300}, "method": {"name": "harmonic phonons by finite displacements in r²SCAN+U", "program": "Our DFT code for the forces and phonopy 4.13 for the interpolation, with our own scripts for the force constants and sums", "known_error": "In our tests of r²SCAN, 11 of 136 crystals with a measured structure had an imaginary mode, and in 7 crystals whose lowest mode was at 20i to 73i cm⁻¹, VASP's lay within 9 cm⁻¹ of it."}, "notes": ["The remaining notes are on the crystal's structure and ground state.", "In our tests on oxides, the gap in r²SCAN with a U missed measured ones by 0.5 eV on average, and was about as often too wide as too narrow.", "r²SCAN+U can choose the wrong magnetic order, or give one to a crystal that really has none."], "caution": "Some of these results are doubtful; see the notes after them.", "structure": {"cell": {"a": 5.882, "c": 7.485}, "sites": [["Ba", "1a", 0, 0, 0], ["Ba", "2d", "1/3", "2/3", 0.341], ["Fe", "2d", "1/3", "2/3", 0.7795], ["Zr", "1b", 0, 0, 0.5], ["O", "2d", "1/3", "2/3", 0.0184], ["O", "6i", 0.1642, 0.8358, 0.6689]], "relaxed_in": "r²SCAN+U (U = 2.5 eV on Fe)", "starting_structure": "a calculated one from the Alexandria database"}, "values": {"conductivity_W_per_m_K": null}, "ground_state": {"method": "r²SCAN+U", "program": "our DFT code", "energy_above_hull_meV_per_atom": 62, "magnetic_order": "antiferromagnetic"}, "notes_on_the_results": {"notes": ["No conductivity was calculated, since the Boltzmann equation needs every phonon to be real.", "There are imaginary modes at 4 of the 4 wavevectors that were calculated. The lowest calculated mode is 106i cm⁻¹ at Γ. It has 75% of its kinetic energy on O and 25% on Ba, and moves the atoms mostly perpendicular to c. O moves furthest. So the crystal would distort at 0 K, unless zero-point motion prevents it. Heat can make such a structure stable, which harmonic phonons can't show."]}, "run_times": {"this_property": ["Our DFT code, r²SCAN+U single point (14 atoms, 144 k-points, spin-polarised): 60 s on 4 vCPUs (Intel Xeon).", "Our DFT code, r²SCAN+U single point, 49 runs (spin-polarised): from 14 s (14 atoms, 144 k-points) to 2.4 min (28 atoms, 72 k-points) on 16 vCPUs, summing to 46 min.", "Our DFT code, PBEsol+U single point, 2 runs (14 atoms, spin-polarised): 17 s (48 k-points) and 42 s (240 k-points) on 4 vCPUs (Intel Xeon).", "Our DFT code, PBEsol+U relaxation (14 atoms, 48 k-points, spin-polarised, 5 steps): 28 s on 4 vCPUs (Intel Xeon).", "Our DFT code, PBEsol+U single point with band energies (14 atoms, 240 k-points, bands at 39 k-points, spin-polarised): 25 s on 16 vCPUs (AMD EPYC).", "Our DFT code, PBEsol+U single point with band energies (14 atoms, 240 k-points, bands at 18 k-points, spin-polarised): 92 s on 4 vCPUs (Intel Xeon).", "Our DFT code, PBEsol+U DFPT permittivity and Born charges with their ground state (14 atoms, 100 k-points, further k-points of its own for the field's response, spin-polarised): 78 s on 16 vCPUs (Intel Xeon).", "phonopy, phonon spectrum and thermal properties from given force constants (14 atoms): 3 s on 4 vCPUs (AMD EPYC).", "phonopy, phonon density of states from given force constants (14 atoms): 3 s on 4 vCPUs (AMD EPYC).", "Together these used 13 vCPU-hours."]}}